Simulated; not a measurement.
{"formula": "Sr2Pd3GaSn4", "space_group": "P-4m2", "property": "Bader charges", "method": {"name": "r²SCAN, with Bader's analysis of the density", "program": "our DFT code", "known_error": "In our tests on over 100 crystals, our DFT code's and VASP's mean charges of an element differed by 0.01 e in the median, and by about 0.3 e at most, in perchlorates, where our DFT code's match a calculation with all the electrons."}, "notes": ["Sites are numbered by element in the order of the structure's list, and are given only where an element's atoms differ by 0.05 e or more.", "A Bader charge is not an oxidation state: in a salt it's usually smaller, and in an alloy it also counts how the atoms share the space.", "Our own script averages the atoms' charges, and gives any maximum of the density on a bond between two like atoms of a non-metal or metalloid to those atoms.", "Electrons between the atoms, as in an electride, count as an atom's unless the density has a maximum there.", "The values leave out spin–orbit coupling."], "structure": {"cell": {"a": 4.571, "c": 11.26}, "sites": [["Sr", "2g", 0, 0.5, 0.2487], ["Pd", "1a", 0, 0, 0], ["Pd", "2g", 0, 0.5, 0.6288], ["Ga", "1b", 0.5, 0.5, 0], ["Sn", "1c", 0.5, 0.5, 0.5], ["Sn", "1d", 0, 0, 0.5], ["Sn", "2g", 0, 0.5, 0.8646]], "relaxed_in": "r²SCAN", "starting_structure": "a calculated one from the Alexandria database"}, "values": {"mean_charges_e": {"Sr": 1.41, "Pd": -0.93, "Ga": -0.12, "Sn": 0.02}, "charges_of_unlike_sites_e": {"Pd1": -0.76, "Pd2": -1.01, "Sn1": 0.2, "Sn2": 0.19, "Sn3": -0.15}, "mean_basin_volumes_Å3": {"Sr": 19.8, "Pd": 24.6, "Ga": 20.9, "Sn": 25.3}}, "ground_state": {"method": "r²SCAN", "program": "our DFT code", "energy_above_hull_meV_per_atom": 35, "magnetic_order": "none"}, "run_times": {"this_property": ["Our DFT code, r²SCAN single point with Bader charges (10 atoms, 384 k-points): 43 s on 4 vCPUs (AMD EPYC)."]}}